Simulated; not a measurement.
{"material": "amorphous SiO₂/largely crystalline HfO₂ with an oxide layer of 75% La and 25% Hg", "family": "dipole layers between amorphous silica and largely crystalline hafnia", "design": {"dopant": "La", "codopant": "Hg", "share": 25}, "added_cations_1e14_per_cm2": {"Hg": 1.81, "La": 5.44}, "method": "Learned potentials made this structure. NEP89 quenched the two films, and PET-MAD relaxed them, and then, with every mass set to 25 u, melted the middle of the stack at 5000 K, held it at 3200 K for 4.5 ps, cooled it to 1400 K in 9 ps and then to 100 K, and relaxed it. r²SCAN at 500 eV (PAW, Γ point, dipole correction) then relaxed it for up to 12 steps, towards 0.12 eV/Å. Atoms tagged 0 stayed where the potentials put them, and those tagged 2 moved as one body. The undoped stacks' and crystalline oxides' values were calculated beforehand in the DFT code, with the same PAW files. A threshold shift is the vacuum step of a blank, which is the same stack with a layer of HfO₂, less this stack's.", "check_against_measurements": "This method missed its check: for six elements, differences between mean shifts were 0.32 V off, where 0.25 was allowed and predicting no change gives 0.44. That supports a large change's direction, and not its size. The other quantities are unchecked. No measured shift was compared for Hg.", "limits": "There is no silicon channel, gate metal or fixed charge, and the layer was put at the interface by hand. The potentials have no explicit long-range electrostatics. PET-MAD's energies favour large dipoles more than r²SCAN's do, so it probably exaggerates differences between layers. The slab's free faces can set its gap. The melt's height is fixed by an assumed volume for each oxide, which the added thickness mostly repeats.", "note": "This is one small glass. Its step scatters from glass to glass by 0.6 to 1.2 V, depending on the layer, so only the mean of many is a prediction. A state's shares are as the DFT code divides it among the atoms, and another division would give other shares.", "zero_of_the_shifts": "The blank only adds HfO₂ to HfO₂, which should shift nothing, yet its vacuum step lies 0.26 ± 0.05 V from that of the stack with no layer, for an unknown cause. So the zero of these shifts is unsure by about that much, and those from the blank were mostly more negative than the measured ones.", "threshold_shift_of_all_cells_V": {"mean": -0.756, "standard_error": 0.068, "cells": 102, "mean_from_the_stack_with_no_layer": -0.483}, "r2SCAN": {"vacuum_step_hafnia_less_silica_eV": -0.335, "slab_gap_eV": 2.717, "highest_filled_state_shares": {"O": 0.95, "Si": 0.0, "Hf": 0.05, "La": 0.0, "Hg": 0.0}, "lowest_empty_state_shares": {"O": 0.48, "Si": 0.0, "Hf": 0.04, "La": 0.04, "Hg": 0.44}, "threshold_shift_V": -1.016, "largest_force_left_eV_per_angstrom": 0.24, "dopants": {"Hg": {"effective_coordination_number": 2.02, "oxygen_bond_angstrom": 2.01, "share_of_its_oxygens_on_Si": 0.0, "share_of_its_oxygens_on_Hf": 0.75}, "La": {"effective_coordination_number": 4.98, "oxygen_bond_angstrom": 2.402, "share_of_its_oxygens_on_Si": 0.24, "share_of_its_oxygens_on_Hf": 0.68}}, "Si_O_Si_bridges": 47, "oxygens_on_one_Si": 3, "O_O_bonds": 0}, "structure_from_the_learned_potentials": {"cell_angstrom": [10.5, 10.5, 29.0], "elements": "O O O O Si O O Si O Si O Si O O O O O Si Si O O Si Si Si O Si O O O Si O O O Si Si O O O Si O Si O O Si O Si O O Si O O O O O Si O O O O O O Si O Si Si O O O Si O O Si O O Hf O O O O O Hf O Hf Hf O O O Hf Hf O Hf Hf O O Hf Hf O O O O O O O O O Hf O O Hf Hf O O O O O O O Hf O O O Hf Hf Hf O Hf Hf O O O Hf O O O Hf O O O Hf O Hf O Hf O La O La O O Hg O La O O Hg La O O O La La O O", "tags": "1110101011001110101010100111111101010000011100000000000110011100111100011122121222121121222221111111221212212122121121211121112222122112211121221111111111111111111", "positions_angstrom": [[4.41, 3.483, 10.996], [7.846, 8.367, 9.562], [9.785, 2.207, 11.967], [5.884, 2.443, 5.422], [0.723, 1.627, 11.488], [0.564, 1.267, 5.337], [7.226, 1.758, 12.092], [8.22, 1.629, 8.222], [8.516, 5.946, 9.391], [4.427, 5.171, 10.28], [4.979, 0.571, 7.187], [3.121, 4.092, 7.604], [6.828, 9.595, 11.65], [2.984, 8.708, 9.328], [1.378, 7.92, 11.888], [8.508, 2.124, 5.182], [9.327, 8.655, 11.803], [9.2, 8.319, 5.799], [1.525, 8.139, 8.924], [8.0, 7.351, 5.193], [5.653, 1.186, 9.592], [5.835, 0.018, 8.44], [7.812, 8.413, 11.175], [1.862, 1.843, 8.699], [3.276, 1.653, 5.553], [4.34, 7.905, 8.944], [8.404, 2.103, 9.742], [3.485, 4.861, 8.974], [0.791, 5.454, 12.191], [1.699, 6.388, 11.255], [8.232, 4.208, 11.433], [1.408, 6.649, 9.647], [7.012, 6.582, 7.47], [7.56, 5.462, 10.637], [3.934, 6.487, 6.092], [3.198, 5.659, 11.457], [9.583, 1.3, 7.419], [5.411, 6.386, 5.397], [4.66, 1.943, 6.372], [0.157, 7.94, 5.15], [6.974, 6.236, 5.869], [0.397, 9.032, 9.682], [3.176, 1.662, 9.628], [8.376, 2.564, 11.291], [1.915, 0.639, 7.607], [9.534, 1.0, 5.815], [1.792, 3.168, 7.736], [2.84, 7.321, 5.232], [8.152, 7.243, 8.43], [7.395, 0.229, 8.034], [2.162, 9.77, 5.346], [4.149, 7.168, 7.533], [7.429, 4.682, 5.55], [3.195, 5.057, 6.317], [1.643, 8.293, 5.729], [4.758, 1.008, 11.891], [4.728, 6.852, 10.053], [9.048, 9.944, 5.548], [7.467, 2.858, 7.464], [7.566, 6.818, 11.668], [6.101, 4.972, 10.225], [6.238, 0.472, 12.434], [4.41, 3.12, 7.461], [1.981, 0.748, 5.962], [4.498, 1.898, 10.526], [0.716, 1.808, 9.843], [5.478, 9.031, 8.806], [1.872, 2.316, 12.336], [7.337, 3.072, 5.856], [9.196, 7.953, 7.402], [1.437, 8.235, 7.326], [0.354, 9.07, 11.308], [6.4, 5.997, 16.715], [9.213, 8.58, 18.121], [2.152, 0.486, 23.422], [0.4, 6.884, 23.846], [6.016, 3.29, 18.02], [2.156, 9.733, 21.838], [7.432, 0.507, 19.943], [5.653, 9.74, 21.835], [9.152, 0.487, 23.42], [5.653, 7.213, 22.035], [9.148, 9.842, 19.772], [5.652, 0.49, 23.419], [7.267, 5.833, 19.4], [5.856, 8.563, 18.105], [5.652, 1.963, 22.029], [7.452, 1.88, 18.481], [7.404, 8.327, 22.318], [7.403, 4.444, 23.792], [5.652, 5.739, 23.423], [0.404, 3.072, 22.32], [3.904, 4.444, 23.795], [0.195, 3.224, 20.196], [7.413, 7.335, 17.757], [0.503, 1.926, 18.677], [4.617, 4.716, 14.873], [0.485, 5.757, 19.873], [10.371, 8.093, 14.996], [0.382, 1.943, 16.501], [0.403, 4.442, 23.792], [9.153, 7.208, 22.026], [0.379, 8.439, 20.217], [7.406, 6.887, 23.845], [7.471, 8.517, 20.201], [7.404, 3.076, 22.318], [2.153, 7.205, 22.032], [9.083, 3.31, 18.133], [3.902, 8.325, 22.322], [9.075, 4.685, 19.652], [7.403, 9.694, 23.793], [0.401, 9.692, 23.789], [7.427, 3.344, 20.198], [2.153, 1.955, 22.031], [1.919, 3.402, 18.168], [3.884, 8.992, 20.168], [3.901, 6.885, 23.85], [5.565, 4.725, 19.626], [9.154, 1.958, 22.031], [9.357, 6.0, 17.85], [3.942, 3.276, 20.121], [2.403, 4.896, 19.559], [3.902, 3.076, 22.32], [3.548, 5.794, 16.27], [2.46, 0.985, 18.642], [2.073, 9.776, 19.653], [2.152, 5.736, 23.424], [5.652, 4.491, 21.837], [3.902, 1.635, 23.846], [3.904, 9.694, 23.795], [3.934, 2.416, 18.084], [7.402, 1.637, 23.844], [9.15, 9.736, 21.835], [9.289, 0.726, 18.249], [5.762, 9.699, 19.726], [9.154, 4.485, 21.834], [0.403, 1.634, 23.85], [3.842, 7.711, 15.826], [0.368, 7.264, 18.496], [4.019, 5.943, 20.044], [9.152, 5.738, 23.418], [7.297, 1.124, 16.59], [0.404, 8.322, 22.317], [2.155, 4.484, 21.839], [2.966, 4.019, 13.277], [1.54, 8.87, 17.971], [6.633, 4.071, 15.784], [0.416, 0.452, 20.088], [1.976, 5.134, 15.111], [2.113, 0.688, 15.752], [4.062, 4.648, 17.895], [9.646, 6.462, 13.617], [7.521, 8.636, 16.093], [4.041, 1.837, 16.19], [1.931, 8.501, 15.379], [5.525, 10.061, 16.125], [0.727, 0.02, 11.836], [1.86, 6.091, 17.696], [5.277, 0.81, 18.559], [0.167, 4.326, 16.427], [9.227, 10.064, 16.152], [6.173, 0.136, 13.974], [8.903, 4.851, 14.935]]}, "structure_after_r2SCAN": {"cell_angstrom": [10.5, 10.5, 29.0], "elements": "O O O O Si O O Si O Si O Si O O O O O Si Si O O Si Si Si O Si O O O Si O O O Si Si O O O Si O Si O O Si O Si O O Si O O O O O Si O O O O O O Si O Si Si O O O Si O O Si O O Hf O O O O O Hf O Hf Hf O O O Hf Hf O Hf Hf O O Hf Hf O O O O O O O O O Hf O O Hf Hf O O O O O O O Hf O O O Hf Hf Hf O Hf Hf O O O Hf O O O Hf O O O Hf O Hf O Hf O La O La O O Hg O La O O Hg La O O O La La O O", "tags": "1110101011001110101010100111111101010000011100000000000110011100111100011122121222121121222221111111221212212122121121211121112222122112211121221111111111111111111", "positions_angstrom": [[4.431, 3.495, 10.942], [7.81, 8.364, 9.523], [9.761, 2.233, 11.957], [5.884, 2.443, 5.422], [0.653, 1.543, 11.475], [0.564, 1.267, 5.337], [7.208, 1.747, 12.106], [8.22, 1.629, 8.222], [8.53, 5.942, 9.382], [4.4, 5.194, 10.232], [4.979, 0.571, 7.187], [3.121, 4.092, 7.604], [6.803, 9.599, 11.515], [2.944, 8.683, 9.345], [1.378, 7.901, 11.819], [8.508, 2.124, 5.182], [9.264, 8.519, 11.767], [9.2, 8.319, 5.799], [1.487, 8.12, 8.919], [8.0, 7.351, 5.193], [5.673, 1.204, 9.574], [5.835, 0.018, 8.44], [7.753, 8.368, 11.126], [1.862, 1.843, 8.699], [3.276, 1.653, 5.553], [4.311, 7.91, 8.947], [8.396, 2.1, 9.744], [3.446, 4.884, 8.953], [0.676, 5.43, 12.11], [1.622, 6.355, 11.208], [8.143, 4.208, 11.412], [1.342, 6.617, 9.597], [7.012, 6.582, 7.47], [7.495, 5.439, 10.546], [3.934, 6.487, 6.092], [3.132, 5.644, 11.392], [9.583, 1.3, 7.419], [5.411, 6.386, 5.397], [4.66, 1.943, 6.372], [0.157, 7.94, 5.15], [6.974, 6.236, 5.869], [0.341, 9.007, 9.659], [3.182, 1.679, 9.612], [8.343, 2.562, 11.286], [1.915, 0.639, 7.607], [9.534, 1.0, 5.815], [1.792, 3.168, 7.736], [2.84, 7.321, 5.232], [8.152, 7.243, 8.43], [7.395, 0.229, 8.034], [2.162, 9.77, 5.346], [4.149, 7.168, 7.533], [7.429, 4.682, 5.55], [3.195, 5.057, 6.317], [1.643, 8.293, 5.729], [4.743, 1.014, 11.847], [4.716, 6.867, 10.068], [9.048, 9.944, 5.548], [7.467, 2.858, 7.464], [7.43, 6.779, 11.594], [6.069, 4.959, 10.052], [6.216, 0.432, 12.347], [4.41, 3.12, 7.461], [1.981, 0.748, 5.962], [4.511, 1.91, 10.482], [0.712, 1.751, 9.841], [5.438, 9.048, 8.821], [1.842, 2.127, 12.336], [7.337, 3.072, 5.856], [9.196, 7.953, 7.402], [1.437, 8.235, 7.326], [0.279, 8.989, 11.285], [6.04, 5.372, 16.622], [9.208, 7.893, 17.79], [2.166, -0.283, 23.068], [0.413, 6.115, 23.492], [6.052, 2.581, 17.66], [2.169, 8.964, 21.483], [7.452, -0.225, 19.647], [5.667, 8.971, 21.48], [9.165, -0.282, 23.066], [5.666, 6.444, 21.681], [9.163, 9.128, 19.452], [5.666, -0.279, 23.064], [7.336, 5.089, 19.018], [5.935, 7.988, 17.696], [5.666, 1.194, 21.674], [7.466, 1.162, 18.201], [7.417, 7.558, 21.964], [7.417, 3.675, 23.437], [5.666, 4.97, 23.068], [0.418, 2.303, 21.966], [3.917, 3.674, 23.44], [0.216, 2.488, 19.853], [7.428, 6.681, 17.49], [0.485, 1.213, 18.386], [4.71, 4.138, 14.677], [0.465, 5.018, 19.512], [10.513, 7.718, 14.662], [0.225, 1.073, 15.968], [0.416, 3.673, 23.437], [9.167, 6.439, 21.671], [0.405, 7.717, 19.858], [7.419, 6.118, 23.49], [7.464, 7.752, 19.777], [7.417, 2.307, 21.963], [2.166, 6.436, 21.677], [9.14, 2.62, 17.761], [3.915, 7.556, 21.967], [9.107, 3.966, 19.325], [7.416, 8.925, 23.438], [0.415, 8.923, 23.434], [7.449, 2.61, 19.831], [2.166, 1.186, 21.676], [1.833, 2.692, 17.744], [3.901, 8.277, 19.768], [3.914, 6.116, 23.496], [5.612, 4.009, 19.292], [9.167, 1.189, 21.676], [9.416, 5.329, 17.44], [3.949, 2.503, 19.768], [2.412, 4.171, 19.234], [3.916, 2.307, 21.965], [3.821, 5.244, 16.187], [2.472, 0.304, 18.337], [2.086, 9.065, 19.313], [2.166, 4.967, 23.069], [5.666, 3.722, 21.482], [3.915, 0.866, 23.492], [3.917, 8.924, 23.441], [3.974, 1.677, 17.856], [7.415, 0.868, 23.489], [9.164, 8.967, 21.48], [9.3, 0.06, 17.968], [5.776, 9.001, 19.402], [9.167, 3.716, 21.479], [0.416, 0.864, 23.495], [3.9, 7.228, 15.567], [0.403, 6.577, 18.169], [4.049, 5.198, 19.696], [9.166, 4.969, 23.063], [7.308, 0.33, 16.34], [0.417, 7.552, 21.963], [2.168, 3.715, 21.484], [2.992, 3.888, 13.076], [1.51, 8.23, 17.595], [6.71, 3.47, 15.539], [0.435, -0.262, 19.766], [2.121, 4.648, 15.042], [2.14, 0.79, 15.498], [4.021, 3.812, 17.626], [9.308, 6.136, 13.489], [7.628, 7.701, 15.646], [4.108, 0.94, 15.858], [1.978, 7.598, 15.062], [5.529, 9.347, 15.782], [0.533, -0.048, 11.853], [2.03, 5.496, 17.524], [5.311, 0.159, 18.293], [0.204, 3.729, 16.115], [9.217, 9.443, 15.866], [6.156, -0.049, 13.838], [8.835, 4.342, 14.708]]}, "run_times": ["melt and quench of 2 cells with the learned potential PET-MAD, 64 runs (163 atoms): 2,840 to 6,545 s each on 4 vCPUs (AMD EPYC, Intel Xeon).", "r²SCAN relaxation, 112 runs (163 atoms): 130 to 1,193 s each on 16 vCPUs (AMD EPYC, Intel Xeon).", "HSE06 single point, 4 runs (163 atoms): 837 to 1,008 s each on 16 vCPUs (Intel Xeon)."]}